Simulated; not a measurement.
{"title": "The residual resistivity of CoSi2 (fluorite) with Sn on sites of Si, 2.9 for each 100 of all its sites, which is 4% of its Si sites", "composition, at.%": {"Co": 33.3, "Si": 63.8, "Sn": 2.9}, "the perfect crystal": "CoSi2 (fluorite), Fm-3m (225)", "series": ["The residual resistivity of CoSi2 (fluorite) with Sn on sites of Si", "The residual resistivity of CoSi2 (fluorite) with defects, about 3 for each 100 of all the crystal's sites", "The residual resistivity of silicides with Sn on sites of Si, about 3 for each 100 of all the crystal's sites"], "method": "The Kubo–Greenwood formula, summed by our own script on the levels and velocities of plane-wave PAW DFT in VASP 6.6.1, in r²SCAN, PBEsol and LDA, all on structures that PBEsol relaxed at 400 eV on 2×2×2 k-points. Each method has one self-consistent run on each cell, on 8 other inequivalent k-points, at 400 eV, with a Gaussian smearing of 0.1 eV and the PBE PAW datasets Si, Co and Sn. These cells have no spin, since PBEsol, begun with parallel moments, had kept none over 0.15 μB by the end of its relaxation, though its iterations can lose weak ones. A periodic cell conducts perfectly by itself, so each one's conductivity, as a mean over directions, was summed with an added scattering rate η of 0.1 to 0.5 eV (a Lorentzian's half width), and fitted to 1/(ρ + aη) + cη. The result is the cells' mean ρ, and the extrapolation is our own. The atoms are at rest, so it leaves out phonons, as well as grain boundaries, surfaces, spin–orbit coupling and localisation beyond the cell.", "structures found by": "Three supercells of different shapes each had 69 Co and 138 Si sites. In each, 6 random Si atoms were replaced by Sn. Each cell was shaken and relaxed on the learned potential PET-MAD, and PBEsol then relaxed its atoms and its cell. The disorder is frozen in, and wasn't annealed. We didn't calculate whether the crystal would hold so much, or would hold it in this form, so a real film may instead have other defects, clusters or a second phase.", "our tests": "We compared about 680 of our results with about 3 defects for each 100 sites, in PBEsol, with the dilute limit by another method and program, which they needn't match exactly. In hosts with ample carriers, about 530 defects with no spin gave a median of 0.99 times that limit, with four fifths between 0.78 and 1.22 times, and all between 0.3 and 2.5. Another 70 weak scatterers, whose limit is under 5 µΩ·cm, gave 0.8 to 2.3 times, and 34 that were run with spin 0.2 to 1.9. In semimetals and other hosts with few carriers, 46 gave 0.1 to 3.3 times. That leaves out the cases that we call unresolved and ten whose guests lay in another place, and no larger amount was compared. The functionals share these errors, so their spread is no bound on them.", "lab check": "This method narrowly passed its lab check on crystals. r²SCAN (or PBEsol, for three with moments) was off by a factor of 1.32 on average, where our limit for passing is 1.35, against the measured residual resistivities of 21 crystals with 2 to 26% of vacancies or solutes. It gave 0.6 to 1.3 times the measured value, but 3.5 times for one nitride whose perfect crystal is unstable. It put in the right order all ten pairs that differ only in amount, and whose measured values differ by over 20%. None had interstitials or exchanged atoms, and none was of NiAl, TiN, Ru, Mo, Rh or Ir.", "doubts": ["Some of these results are doubtful; see the notes after them."], "results": {"r²SCAN": {"the same for the perfect crystal, which should give zero, µΩ·cm": 0.3, "states at the Fermi level, per eV and atom": 0.31, "the perfect crystal's states there": 0.31}}, "the methods' range, as % of their mean": 0, "the resistivity over the number of defects for each 100 of all the sites, µΩ·cm": {"r²SCAN": 1.4}, "each element's rough share of the states at the Fermi level within the atoms' spheres, in r²SCAN, %": {"Co": 77, "Si": 20, "Sn": 3}, "the first cell": {"vectors, Å": [[5.344, -8.042, 8.076], [-10.675, -8.031, -2.69], [7.983, -8.014, -10.718]], "atoms, Å": [["Si", 3.99, -12.02, -6.68], ["Si", 4.01, -11.95, -9.37], ["Si", 6.67, -9.36, -6.69], ["Si", 6.68, -9.36, -9.35], ["Si", -1.45, -14.71, -9.37], ["Si", 1.29, -17.44, -6.64], ["Si", 3.99, -14.71, -3.99], ["Si", 4.01, -14.72, -6.6], ["Si", 6.65, -12.03, -4.02], ["Si", 6.71, -12.01, -6.65], ["Si", -1.36, -17.39, -6.7], ["Si", -1.36, -17.41, -9.36], ["Si", 1.3, -14.71, -6.61], ["Si", 3.99, -17.39, -3.99], ["Si", 6.66, -14.73, -1.3], ["Si", 6.69, -14.73, -3.99], ["Si", 9.33, -12.05, -4.05], ["Si", 1.31, -17.38, -3.99], ["Si", 6.67, -17.39, -1.3], ["Si", 3.99, -6.68, -6.69], ["Si", 9.35, -14.79, -1.29], ["Si", 1.32, -20.07, -1.28], ["Si", 1.38, -20.08, -3.97], ["Si", 3.97, -17.39, -1.3], ["Si", -1.38, -12.02, -9.37], ["Si", 1.33, -9.36, -6.69], ["Si", -1.37, -14.72, -6.68], ["Si", 1.33, -12.03, -4.09], ["Si", 1.33, -12.02, -6.69], ["Si", 4.03, -9.32, -4.05], ["Si", 4.0, -9.36, -6.69], ["Si", -4.03, -14.71, -6.7], ["Si", -4.04, -14.72, -9.37], ["Si", -1.4, -12.0, -6.66], ["Si", 1.33, -14.74, -4.01], ["Si", 4.07, -12.04, -1.34], ["Si", 4.03, -12.04, -4.02], ["Si", 6.64, -9.34, -1.33], ["Si", 6.64, -9.33, -4.02], ["Si", -1.41, -14.74, -4.04], ["Si", 1.36, -17.39, -1.29], ["Si", 4.04, -14.77, 1.41], ["Si", 4.05, -14.77, -1.35], ["Si", 6.66, -12.04, 1.38], ["Si", 6.61, -12.04, -1.31], ["Si", -1.38, -17.39, -1.31], ["Si", -1.36, -17.33, -3.99], ["Si", 1.31, -14.8, -1.33], ["Si", 6.64, -14.76, 1.4], ["Si", -6.7, -12.03, -6.7], ["Si", 9.33, -12.05, 1.45], ["Si", -4.03, -9.37, -6.69], ["Si", -4.03, -12.04, -6.7], ["Si", -1.34, -9.37, -4.02], ["Si", -1.33, -9.38, -6.7], ["Si", 1.34, -6.68, -4.03], ["Si", -1.35, -12.06, -4.04], ["Si", 1.34, -9.28, -1.35], ["Si", 1.35, -9.36, -4.04], ["Si", 3.99, -6.67, -1.34], ["Si", 3.99, -6.68, -4.02], ["Si", -4.04, -12.04, -4.03], ["Si", -1.36, -14.75, -1.33], ["Si", 4.01, -9.34, 1.35], ["Si", 4.02, -9.34, -1.32], ["Si", -4.03, -14.72, -1.34], ["Si", -4.02, -14.72, -4.01], ["Si", -1.43, -12.05, -1.36], ["Si", 1.38, -14.85, 1.34], ["Si", 4.04, -12.04, 4.06], ["Si", 4.09, -12.05, 1.37], ["Si", 6.65, -9.38, 4.04], ["Si", 6.66, -9.37, 1.38], ["Si", -1.39, -14.78, 1.33], ["Si", 1.33, -4.01, -4.01], ["Si", -6.7, -9.39, -4.03], ["Si", -1.35, -17.42, 1.36], ["Si", -3.98, -6.73, -4.01], ["Si", -4.02, -9.39, -4.03], ["Si", -1.31, -6.68, -1.36], ["Si", -1.33, -6.7, -4.03], ["Si", 1.33, -4.02, -1.35], ["Si", -4.02, -12.06, -1.36], ["Si", -1.36, -9.31, 1.39], ["Si", -1.34, -9.37, -1.44], ["Si", 1.35, -6.67, 1.35], ["Si", 1.34, -6.68, -1.35], ["Si", -6.69, -12.06, -1.35], ["Si", -6.68, -12.06, -4.03], ["Si", -4.01, -9.4, -1.36], ["Si", -1.44, -12.03, 1.27], ["Si", 1.36, -9.32, 4.06], ["Si", 1.35, -9.28, 1.36], ["Si", 4.0, -6.68, 4.04], ["Si", 4.01, -6.69, 1.36], ["Si", -4.03, -12.06, 1.34], ["Si", -1.39, -14.85, 4.07], ["Si", -3.95, -3.96, -1.34], ["Si", 1.45, -12.0, 4.16], ["Si", 4.01, -9.37, 6.73], ["Si", 4.05, -9.34, 4.08], ["Si", -4.03, -14.75, 4.04], ["Si", -4.01, -14.74, 1.36], ["Si", -9.35, -9.39, -4.02], ["Si", -6.69, -6.71, -1.41], ["Si", -6.69, -9.41, -1.36], ["Si", -4.0, -6.69, -1.43], ["Si", -1.31, -4.0, 1.34], ["Si", -1.31, -4.01, -1.34], ["Si", -9.37, -9.41, -1.38], ["Si", -4.03, -9.43, 1.3], ["Si", 6.66, -14.69, -6.65], ["Si", -1.23, -6.68, 1.34], ["Si", 9.33, -12.04, -6.69], ["Si", 1.35, -4.02, 1.35], ["Si", 1.3, -17.48, -9.38], ["Si", 3.91, -20.07, -6.67], ["Si", 6.65, -17.37, -3.95], ["Si", -1.32, -9.3, 4.05], ["Si", 9.33, -14.72, -3.99], ["Si", 1.36, -6.69, 4.05], ["Si", 1.32, -20.07, -6.69], ["Si", -6.67, -12.07, 1.34], ["Si", 4.0, -17.41, -6.61], ["Si", 6.61, -20.02, -3.95], ["Si", 4.0, -9.35, -9.37], ["Si", 9.38, -17.35, -3.95], ["Si", 12.0, -14.73, -1.29], ["Si", 12.04, -14.74, -4.01], ["Si", 3.97, -20.07, -3.95], ["Si", -1.41, -14.75, -12.03], ["Si", 1.3, -11.94, -9.36], ["Co", -0.1, -16.15, -10.79], ["Co", 2.65, -13.24, -10.84], ["Co", 5.36, -10.67, -10.71], ["Co", -0.02, -18.75, -8.02], ["Co", 2.64, -16.17, -7.9], ["Co", 5.41, -13.29, -7.95], ["Co", 8.0, -10.7, -8.02], ["Co", 2.64, -18.74, -5.31], ["Co", 5.34, -16.05, -5.31], ["Co", 8.01, -13.38, -5.32], ["Co", 5.29, -18.71, -2.63], ["Co", 8.0, -16.06, -2.63], ["Co", 10.74, -13.45, -2.7], ["Co", -2.71, -13.37, -10.7], ["Co", -2.69, -16.05, -8.03], ["Co", -0.1, -13.29, -7.95], ["Co", 2.66, -10.68, -8.02], ["Co", 5.34, -8.02, -8.02], ["Co", -0.04, -16.07, -5.35], ["Co", 2.67, -13.37, -5.34], ["Co", 5.34, -10.69, -5.36], ["Co", 0.04, -18.66, -2.58], ["Co", 2.67, -16.05, -2.67], ["Co", 5.35, -13.39, -2.68], ["Co", 7.92, -10.63, -2.73], ["Co", 5.34, -16.09, 0.03], ["Co", 7.93, -13.45, 0.1], ["Co", -5.35, -13.38, -8.04], ["Co", -2.7, -10.68, -8.02], ["Co", -2.72, -13.38, -5.36], ["Co", -0.01, -10.69, -5.35], ["Co", 2.67, -8.02, -5.36], ["Co", -2.71, -16.07, -2.66], ["Co", -0.09, -13.47, -2.75], ["Co", 2.75, -10.62, -2.74], ["Co", 5.32, -8.0, -2.67], ["Co", -0.03, -16.08, 0.02], ["Co", 2.81, -13.51, 0.02], ["Co", 5.34, -10.68, 0.03], ["Co", 5.34, -13.39, 2.73], ["Co", 7.98, -10.71, 2.72], ["Co", -5.37, -10.71, -5.37], ["Co", -2.66, -8.07, -5.35], ["Co", -5.36, -13.38, -2.69], ["Co", -2.69, -10.73, -2.72], ["Co", 0.02, -8.01, -2.71], ["Co", 2.66, -5.35, -2.69], ["Co", -2.7, -13.41, 0.0], ["Co", -0.11, -10.58, 0.01], ["Co", 2.68, -8.0, 0.01], ["Co", -2.71, -16.1, 2.7], ["Co", -0.02, -13.63, 2.7], ["Co", 2.76, -10.62, 2.77], ["Co", 5.34, -8.02, 2.7], ["Co", 5.35, -10.72, 5.4], ["Co", -8.01, -10.73, -2.7], ["Co", -5.35, -8.07, -2.68], ["Co", -2.64, -5.35, -2.69], ["Co", -5.35, -10.73, -0.03], ["Co", -2.6, -8.09, -0.1], ["Co", 0.02, -5.35, -0.01], ["Co", -5.33, -13.39, 2.68], ["Co", -2.74, -10.65, 2.65], ["Co", 0.01, -8.0, 2.71], ["Co", 2.67, -5.36, 2.69], ["Co", -2.77, -13.45, 5.46], ["Co", 0.07, -10.62, 5.45], ["Co", 2.7, -8.01, 5.39], ["Co", -0.01, -0.02, -0.01], ["Sn", 1.24, -14.71, -9.37], ["Sn", 9.33, -12.04, -1.31], ["Sn", 1.33, -12.06, 1.44], ["Sn", 1.34, -12.05, -1.39], ["Sn", -1.32, -12.07, 4.04], ["Sn", 4.05, -14.7, -9.36]]}, "notes_on_the_results": {"doubts": ["In r²SCAN, PBEsol and LDA a higher range of η moves the value by over 20%.", "The perfect crystal should give zero, but gives 0.39 µΩ·cm in PBEsol and 0.4 µΩ·cm in LDA, as the fit can take low transitions between a crystal's own bands for scattering. This value may be too high by about as much."]}, "run_times": ["relaxations with the learned potential PET-MAD, and not DFT, 4 runs (207 atoms): 18 to 48 s each on 4 vCPUs (AMD EPYC, Intel Xeon).", "PBEsol test for moments, in VASP, 4 runs (207 atoms): 1,621 to 3,018 s each on 32 vCPUs (AMD EPYC, Intel Xeon).", "PBEsol relaxation, in VASP, 4 runs (207 atoms): 724 to 2,616 s each on 32 vCPUs (AMD EPYC).", "r²SCAN single point with optical matrix elements, in VASP, 6 runs (207 atoms): 1,661 to 4,990 s each on 32 vCPUs (AMD EPYC, Intel Xeon).", "PBEsol single point with optical matrix elements, in VASP, 6 runs (207 atoms): 1,045 to 2,465 s each on 32 vCPUs (AMD EPYC, Intel Xeon).", "LDA single point with optical matrix elements, in VASP, 6 runs (207 atoms): 1,240 to 2,228 s each on 32 vCPUs (AMD EPYC, Intel Xeon)."]}